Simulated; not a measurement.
{"formula": "LaNiAl11", "space_group": "C2/m", "property": "optical response and colour of a metal", "method": {"name": "r²SCAN", "program": "dft", "known_error": "In our tests on 21 metals, its reflectance near 633 nm missed the measured one by 4 percentage points in the median, but by 19 to 28 in copper, TiN and AuAl₂, and in an earlier test by 38 in VN."}, "notes": ["The spectrum is that of independent particles, without local fields or spin–orbit coupling. The free electrons' damping isn't calculated, but taken as 0.1 eV. The transitions between bands are smeared by 0.1 eV, and their lifetimes, which would smooth peaks and dips, are left out.", "A reflectance is a flat surface's at normal incidence, and the colour is that of its mirror reflection in daylight. They and ε are means over polarisations. The film is free-standing and has that mean ε, and the sunlight is AM1.5G. The sphere is far smaller than the wavelength, and a value for a range is a mean over photon energy.", "r²SCAN misplaces the f levels of La, so the transitions from or to them are unreliable.", "The lowest plasmon is taken as the first energy at which ε₁ rises through zero with an ε₂ under 2, or under 5 if that zero is sharp. The strongest peak of energy loss can lie far higher. Over 8 eV ε₁ often grazes zero, so the plasmon can be many eV wide, and another zero could have counted. Its energy hasn't been tested against measurement."], "structure": {"cell": {"a": 5.138, "b": 12.629, "c": 7.2, "beta": 109.41}, "sites": [["La", "2a", 0, 0, 0], ["Ni", "2d", 0, 0.5, 0.5], ["Al", "2c", 0, 0, 0.5], ["Al", "4e", 0.25, 0.25, 0], ["Al", "8j", 0.1093, 0.3908, 0.2367], ["Al", "8j", 0.1834, 0.1749, 0.3601]], "relaxed_in": "r²SCAN", "starting_structure": "a calculated one from the Alexandria database"}, "values": {"unscreened_plasma_energy_of_free_electrons_eV": 5.91, "least_unscreened_plasma_energy_over_polarisations_eV": 4.93, "polarisation_of_plasmon_and_onset": "in the direction in which the crystal conducts best", "lowest_plasmon_eV": 14.94, "interband_onset_eV": null, "reflectance_percent": {"450 nm": 73, "550 nm": 75, "633 nm": 78, "650 nm": 78}, "permittivity_at_633_nm": {"ε1": -26, "ε2": 28}, "interband_ε2": {"0.5 eV": 168, "0.75 eV": 110, "1 eV": 82, "1.25 eV": 60, "1.5 eV": 43, "2 eV": 27, "3 eV": 15, "5 eV": 4.9}, "plasmonic_quality_−ε1/ε2_at_633_nm": 0.9, "colour_CIELAB": {"L*": 90, "a*": 1, "b*": 2, "C*": 2}, "sunlight_absorbed_by_an_opaque_piece_percent": 21, "daylight_through_a_10_nm_film_percent": 13, "width_of_hyperbolic_range_eV": 0.0, "absorption_of_a_small_sphere_in_water_um2_per_um3": {"400 to 700 nm": 8.5, "700 to 1350 nm": 1.9}, "mean_interband_ε2_from_800_to_2500_nm": 86}, "ground_state": {"method": "r²SCAN", "program": "dft", "energy_above_hull_meV_per_atom": 48, "magnetic_order": "none"}, "notes_on_the_results": {"notes": ["The free electrons' plasma energy is 5.91 eV (6.8 at 44° from c, 5.9 at 24° from a and 4.9 along b). The plasmon is given for light polarised in the direction in which the crystal conducts best. With the transitions between bands, the lowest plasmon lies at 14.94 eV, where that polarisation's ε₁ rises through zero and ε₂, with the free electrons' part, is 0.15.", "For light polarised in the direction in which the crystal conducts best, the ε₂ of the transitions between bands is already over 1 at 0.3 eV, the lowest energy that is looked at, so no onset is given. A clear window, in which it stays under 1 just above the plasmon, is looked for only where the plasmon lies under 5 eV.", "At 633 nm, depending on the polarisation, the reflectance runs from 73 to 82%, a contrast of 9 points.", "The absorption of a small sphere of it in water has no strong, clear peak between 0.5 and 5 eV, but rises to 59 μm² per μm³ by 5 eV. The sphere's plasmon needs ε₁ near −3.5 and a small ε₂."]}, "run_times": {"this_property": ["r²SCAN single point with independent-particle optics (13 atoms, 324 k-points, 117 bands, k·p interpolation between the k-points): 48 s on 16 vCPUs (AMD EPYC)."]}}